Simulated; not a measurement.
{"formula": "InSe3", "space_group": "P1", "property": "Raman spectrum", "method": {"name": "harmonic modes at Γ, from force constants by displacements in r²SCAN+rVV10, and Born charges and Raman tensors by perturbation theory in r²SCAN, with Placzek's formula for a powder's areas at 532 nm and 300 K, off resonance", "program": "The DFT code, with our own scripts for the modes, their symmetries and their areas", "known_error": "In our tests on 40 insulators, half of 110 measured Raman lines were met within 1.4%, and nine in ten within 7%; the line of largest area was the one that is measured strongest in 8 of 10 crystals (whose spectra we took from memory), and no efficiency was set against a measured one."}, "notes": ["Strongest means of largest area. Widths aren't calculated, and a narrow line may stand taller.", "Only a few kinds of bond are examined in naming a mode's motion, so it may also stretch others.", "Polar modes are given at their transverse frequencies, with only the Raman area that is scattered within about 15 cm⁻¹ of those. Their longitudinal and oblique waves scatter at other frequencies, and are left out of the lines, the total and the shares.", "Stability away from Γ wasn't calculated."], "caution": "Some of these results are doubtful; see the notes after them.", "structure": {"cell": {"a": 4.08, "b": 6.962, "c": 8.953, "alpha": 69.69, "beta": 78.94, "gamma": 77.81}, "sites": [["In", "1a", 0, 0, 0], ["In", "1a", 0.4384, 0.7102, 0.3878], ["Se", "1a", 0.03, 0.6368, 0.2178], ["Se", "1a", 0.0359, 0.0206, 0.7051], ["Se", "1a", 0.2864, 0.4695, 0.6763], ["Se", "1a", 0.3289, 0.1021, 0.3473], ["Se", "1a", 0.3964, 0.2156, 0.0603], ["Se", "1a", 0.8138, 0.7211, 0.724]], "relaxed_in": "r²SCAN+rVV10", "starting_structure": "a calculated one from the Alexandria database"}, "values": {"lines_allowed_by_symmetry": 21, "strongest_line_cm-1": 228, "strongest_line_percent_of_area": 15, "strongest_line_efficiency_1e-9_per_cm_per_sr": 12000, "total_efficiency_1e-9_per_cm_per_sr": 84000, "lines": [{"frequency_cm-1": 36, "symmetry": "A", "area_percent_of_strongest": null, "kinetic_energy_and_motion": "Se 82%, In 18%"}, {"frequency_cm-1": 38, "symmetry": "A", "area_percent_of_strongest": null, "kinetic_energy_and_motion": "Se 72%, In 28%"}, {"frequency_cm-1": 46, "symmetry": "A", "area_percent_of_strongest": null, "kinetic_energy_and_motion": "In 61%, Se 39%"}, {"frequency_cm-1": 55, "symmetry": "A", "area_percent_of_strongest": 20, "kinetic_energy_and_motion": "Se 92%"}, {"frequency_cm-1": 58, "symmetry": "A", "area_percent_of_strongest": 14, "kinetic_energy_and_motion": "In 52%, Se 48%"}, {"frequency_cm-1": 81, "symmetry": "A", "area_percent_of_strongest": 15, "kinetic_energy_and_motion": "Se 90%"}, {"frequency_cm-1": 89, "symmetry": "A", "area_percent_of_strongest": 18, "kinetic_energy_and_motion": "Se 86%"}, {"frequency_cm-1": 95, "symmetry": "A", "area_percent_of_strongest": 67, "kinetic_energy_and_motion": "Se 65%, In 35%"}, {"frequency_cm-1": 109, "symmetry": "A", "area_percent_of_strongest": 29, "kinetic_energy_and_motion": "Se 77%, In 23%"}, {"frequency_cm-1": 119, "symmetry": "A", "area_percent_of_strongest": 33, "kinetic_energy_and_motion": "Se 98%"}, {"frequency_cm-1": 157, "symmetry": "A", "area_percent_of_strongest": 37, "kinetic_energy_and_motion": "Se 76%, In 24%"}, {"frequency_cm-1": 164, "symmetry": "A", "area_percent_of_strongest": 79, "kinetic_energy_and_motion": "Se 88%"}, {"frequency_cm-1": 169, "symmetry": "A", "area_percent_of_strongest": 17, "kinetic_energy_and_motion": "Se 92%"}, {"frequency_cm-1": 173, "symmetry": "A", "area_percent_of_strongest": 13, "kinetic_energy_and_motion": "Se 67%, In 33%"}, {"frequency_cm-1": 202, "symmetry": "A", "area_percent_of_strongest": 33, "kinetic_energy_and_motion": "Se 59%, In 41%"}, {"frequency_cm-1": 209, "symmetry": "A", "area_percent_of_strongest": 13, "kinetic_energy_and_motion": "Se 63%, In 37%"}, {"frequency_cm-1": 219, "symmetry": "A", "area_percent_of_strongest": 38, "kinetic_energy_and_motion": "Se 64%, In 36%"}, {"frequency_cm-1": 223, "symmetry": "A", "area_percent_of_strongest": 93, "kinetic_energy_and_motion": "Se 85%, In 15%; stretches Se–Se"}, {"frequency_cm-1": 228, "symmetry": "A", "area_percent_of_strongest": 100, "kinetic_energy_and_motion": "Se 77%, In 23%"}, {"frequency_cm-1": 237, "symmetry": "A", "area_percent_of_strongest": 18, "kinetic_energy_and_motion": "Se 87%; stretches Se–Se"}, {"frequency_cm-1": 251, "symmetry": "A", "area_percent_of_strongest": 49, "kinetic_energy_and_motion": "Se 91%; stretches Se–Se"}], "optical_modes_by_where_symmetry_allows_them": {"Raman and infrared": "21A"}, "mean_electronic_permittivity": 8.09}, "ground_state": {"method": "r²SCAN+rVV10", "program": "dft", "energy_above_hull_meV_per_atom": 63, "magnetic_order": "none"}, "notes_on_the_results": {"notes": ["Its lines under 50 cm⁻¹ aren't counted among the strongest, in the shares or in the efficiencies. They lie close to the laser's own line, and their areas go nearly as the inverse square of an unsure frequency. As calculated, and in percent of the strongest line above 50 cm⁻¹, those areas are 10 at 36, 12 at 38 and 4 at 46 cm⁻¹.", "The line at 223 cm⁻¹ is 93% as strong as the strongest, so a small error could make them change places.", "In the vibration at 228 cm⁻¹, with the largest move of an atom taken as 0.1 Å, the first-order changes of length include −0.12 to +0.17 Å for Se–Se (2.39 to 2.40 Å long) and −0.14 to +0.10 Å for In–Se (2.57 to 2.69 Å long, and changing most at 2.57).", "For the three strongest lines above 50 cm⁻¹, the sites with at least 15% of the kinetic energy are: Se3 (22%), In1 (16%) and Se6 (16%) in the A line at 228 cm⁻¹; Se6 (34%) and Se2 (30%) in the A line at 223 cm⁻¹; Se1 (45%) and Se5 (20%) in the A line at 164 cm⁻¹. An element's sites are numbered in the structure's order.", "With a least direct gap of only 0.98 eV in r²SCAN+rVV10, the Raman strengths are rough, and in our test a gap of 1.2 eV gave ZnO the wrong strongest line. They grow fast as a gap narrows, so any error in the gap shows in them, and a laser of 2.33 eV that is near the real gap, or above it, gives other strengths, by resonance.", "The remaining notes are on the crystal's structure and ground state.", "At its size, the gap in r²SCAN+rVV10 is typically 20 to 40% too narrow, by our tests, and can be under half the real one."]}, "run_times": {"this_property": ["r²SCAN+rVV10 finite-difference Γ-point phonons with their ground state (8 atoms, 112 k-points): 4.8 min on 16 vCPUs (Intel Xeon).", "r²SCAN DFPT permittivity and Born charges with their ground state (8 atoms, 112 k-points, further k-points of its own for the field's response): 7 s on one H100 GPU.", "r²SCAN DFPT Raman tensors and χ⁽²⁾ with their ground state (8 atoms, 72 k-points, 300-point k-mesh for the density and further k-points of its own for the field's response): 12 min on 16 vCPUs (AMD EPYC).", "Together these used 4.6 vCPU-hours and 7 s of an H100."]}}